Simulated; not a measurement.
{"formula": "MgCd3Cl8", "space_group": "R-3m", "property": "Bader charges", "method": {"name": "r²SCAN+rVV10, with Bader's analysis of the density", "program": "our DFT code", "known_error": "In our tests on over 100 crystals, our DFT code's and VASP's mean charges of an element differed by 0.01 e in the median, and by about 0.3 e at most, in perchlorates, where our DFT code's match a calculation with all the electrons."}, "notes": ["Sites are numbered by element in the order of the structure's list, and are given only where an element's atoms differ by 0.05 e or more.", "A Bader charge is not an oxidation state: in a salt it's usually smaller, and in an alloy it also counts how the atoms share the space.", "Our own script averages the atoms' charges, and gives any maximum of the density on a bond between two like atoms of a non-metal or metalloid to those atoms.", "The remaining notes are on the crystal's structure and ground state.", "The gap of a halide in r²SCAN+rVV10 is typically 25 to 35% too narrow, by our tests."], "structure": {"cell": {"a": 7.57, "c": 17.491}, "sites": [["Mg", "3a", 0, 0, 0], ["Cd", "9e", 0.5, 0, 0], ["Cl", "6c", 0, 0, 0.251], ["Cl", "18h", 0.16, 0.84, 0.0807]], "relaxed_in": "r²SCAN+rVV10", "starting_structure": "a calculated one from the Alexandria database"}, "values": {"mean_charges_e": {"Mg": 1.74, "Cd": 1.21, "Cl": -0.67}, "charges_of_unlike_sites_e": {"Cl1": -0.6, "Cl2": -0.7}, "mean_basin_volumes_Å3": {"Mg": 5.6, "Cd": 15.7, "Cl": 29.4}}, "ground_state": {"method": "r²SCAN+rVV10", "program": "our DFT code", "energy_above_hull_meV_per_atom": 7, "magnetic_order": "none"}, "notes_on_the_results": {"notes": ["The remaining notes are on the crystal's structure and ground state.", "The crystal's relaxation began in space group C2/m with 12 atoms in the primitive cell, and ended within 0.03 Å of the higher symmetry of space group R-3m."]}, "run_times": {"this_property": ["Our DFT code, r²SCAN+rVV10 single point with Bader charges (12 atoms, 5×5×5 k-mesh): 22 s on 4 vCPUs (Intel Xeon)."]}}